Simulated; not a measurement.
{"formula": "V2O5", "space_group": "Fdd2", "property": "piezoelectric response", "method": {"name": "r²SCAN, from the Berry phases and stresses of strained cells, the Born charges and the vibrations at Γ, at 0 K", "program": "dft", "known_error": "In our tests of r²SCAN on three crystals like wurtzite, d₃₃ was 2 to 20% from the measured one, and a soft crystal's coefficients, or those whose electrons' and atoms' parts largely cancel, can be much further off."}, "notes": ["The coefficients are the independent ones of one domain, in Voigt's notation, with x along a and y in the plane of a and b. e is for a held strain, and d for a free crystal.", "The remaining notes are on the crystal's structure and ground state.", "In our tests on thirteen oxides of pentavalent V, the gap in r²SCAN was from 13% narrower than the measured one to 30% wider, and more often wider."], "caution": "The crystal's structure or ground state is in some doubt; see the notes after the results.", "structure": {"cell": {"a": 10.146, "b": 19.975, "c": 5.525}, "sites": [["V", "16b", 0.0423, 0.0802, 0], ["O", "8a", 0, 0, 0.1127], ["O", "16b", 0.1018, 0.372, 0.4539], ["O", "16b", 0.1345, 0.3213, 0.0006]], "relaxed_in": "r²SCAN", "starting_structure": "a calculated one from the Alexandria database"}, "values": {"largest_longitudinal_e_C_per_m2": null, "largest_longitudinal_d_pC_per_N": null, "largest_shear_d_pC_per_N": null, "size_of_hydrostatic_d_pC_per_N": null, "largest_longitudinal_g_mV_m_per_N": null, "largest_thickness_coupling_k2_percent": null, "largest_shear_thickness_coupling_k2_percent": null, "largest_clamped_film_e31f_C_per_m2": null, "largest_harvesting_figure_GPa": null, "e_C_per_m2": null, "d_pC_per_N": null}, "ground_state": {"method": "r²SCAN", "program": "dft", "energy_above_hull_meV_per_atom": 52, "magnetic_order": "none"}, "notes_on_the_results": {"notes": ["No reliable coefficients were found. With the atoms free, the lowest eigenvalue of the elastic constants, which counts a shear's constant twice, is −1.9 GPa. That rests on the vibration at 131 cm⁻¹, a small error in which would change it greatly, so the calculation can't tell whether the crystal is mechanically stable. The lowest eigenvalue belongs to the strain ε₄, with x along a and y in the plane of a and b. What the strained cells gave in r²SCAN follows. Those numbers are for a cell that is held in this shape, and don't count as results. Elastic constants, with the atoms free and no field: C₁₁ = 23.8, C₁₂ = −0.6, C₁₃ = 8.1, C₂₂ = 31.8, C₂₃ = 1.1, C₃₃ = 7.7, C₄₄ = −1.0, C₅₅ = 9.4 and C₆₆ = −0.1 GPa. Piezoelectric stress coefficients, with x along a and y in the plane of a and b: e₁₅ = −0.07, e₂₄ = −0.06, e₃₁ = 0.00, e₃₂ = −0.03 and e₃₃ = −0.12 C/m².", "The remaining notes are on the crystal's structure and ground state.", "The crystal lies 52 meV per atom above another structure of this formula, one from our own calculations in space group P4/n.", "Another structure of this formula, a measured one (COD 2020756) in space group Pmmn, lies 40 meV per atom below the crystal."]}, "run_times": {"this_property": ["r²SCAN DFPT Γ-point phonons, permittivity and Born charges with their ground state (14 atoms, 48 k-points, further k-points of its own for the field's response): 34 s on 16 vCPUs (AMD EPYC).", "r²SCAN single point with Berry-phase polarisation, 7 runs (14 atoms, 5×5×5 k-mesh): 48 to 85 s each on 4 vCPUs (AMD EPYC), summing to 8.2 min.", "Together these used 42 vCPU-minutes."]}}